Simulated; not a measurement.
{"formula": "Ti5Ge2Si2", "space_group": "Cmce", "property": "magnetic ground state among collinear orders", "method": {"name": "r²SCAN", "program": "dft", "known_error": "On metals with no moment on V to Ni or in an f shell in our tests, it told rightly whether a magnet has a net moment or is an antiferromagnet in 4 of 7, gave moments to 7 of 18 that have no magnetic order, and made weak magnets' moments several times too large. Its competing phases and elements may have used any of our builds. Put on one zero, their energies agreed within 0.13 meV per atom in nine of ten, but about one magnetic run in fifty ended in another state."}, "notes": ["The moments are spins alone, and a site's is that within a sphere whose radius is about 0.4 of its atom's shortest bond.", "A label such as Ti1 counts that element's sites, in the structure's order."], "caution": "Some of these results are doubtful; see the notes after them.", "structure": {"cell": {"a": 12.778, "b": 6.72, "c": 6.643}, "sites": [["Ti", "4a", 0, 0, 0], ["Ti", "16g", 0.1326, 0.1684, 0.3305], ["Ge", "8d", 0.2072, 0, 0], ["Si", "8f", 0, 0.1279, 0.6271]], "relaxed_in": "r²SCAN", "starting_structure": "a calculated one from the Alexandria database"}, "values": {"magnetic_order": "ferromagnetic", "kind_of_order_is_decided_in_this_method": false, "net_moment_μB_per_formula_unit": 0.87, "magnetisation_T": 0.071, "site_moments_μB": {"Ti1": 0.04, "Ti2": 0.14}, "spin_polarisation_at_fermi_level_percent": -9, "list_of_orders": [{"order": "parallel spins", "energy_meV_per_magnetic_atom": 0}, {"order": "no moments", "energy_meV_per_magnetic_atom": 2.4}]}, "ground_state": {"method": "r²SCAN", "program": "dft", "energy_above_hull_meV_per_atom": 25}, "notes_on_the_results": {"notes": ["By their coarse meshes of k-points, the list's energies can be several meV off.", "The polarisation is averaged over about 0.1 eV, and is negative since it favours the minority spin.", "In a separate calculation of its elastic constants at 0 K, a strain lowered the structure's energy, so it came out mechanically unstable. These values are for it undistorted.", "The magnetic order is undecided, since the lowest states are too close to rank with confidence. One of them has no moments, and the values are for another. DFT often gives a metal weak moments that the real one lacks, so this one's may not be real.", "This is the lowest state found from eight collinear starts. The list's distances and energies, per magnetic atom, are from rougher runs with fewer k-points, on the structure relaxed from parallel spins. With the two compared states relaxed and with the full k-points, the best other state lies 1.7 meV per magnetic atom higher. The atoms that count as magnetic here are 4/5 of the Ti."]}}